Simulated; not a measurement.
{"formula": "Fe6Zn2C", "space_group": "P4/mmm", "property": "orbital make-up of the electronic states", "method": {"name": "r²SCAN, with Löwdin's projections of the states", "program": "our DFT code", "known_error": "In our tests on 61 crystals, our DFT code and VASP agreed within 0.05 eV on a centre and 1 point on a share nine times in ten, but another choice of orbitals often changes a share by 10 to 60% of itself, and typically moves a centre by 0.1 eV, or by 0.3 for an early metal's d and 0.7 for a metal's p."}, "notes": ["Our DFT code projects the states on free atoms' orbitals, made orthogonal by Löwdin's method, and our own script averages over energy, so counts and shares are approximate.", "A shell's centre is the mean energy of the middle 80% of its filled states, over all its element's atoms, and its marks are the means around their 10% and 90% points. Its count includes its share of the bonds, so a formally empty shell has one too.", "In our tests against measurement (in arXiv:1505.05245 and arXiv:2007.11150), r²SCAN put the d states of Zn and Cd 1.6 to 3.2 eV too high.", "Energies are from the Fermi level, and states are counted down to −12 eV, or −17 for Zn 3d and C 2p. A shell may have gaps between its marks, so its centre is a mean and needn't be a level. Weight in a distant band can pull a mark far out, and the centre too.", "Densities of states are of both spins, and are converged to about 5%, except beside narrow peaks and in dips. Those at the Fermi level are averaged over about 0.1 eV, so beside a steep edge they take in its tail.", "The rest of the states lies in shells that aren't named, such as most elements' outer s, or in no orbital, as between the atoms. Most metals' empty p shells aren't projected on, so their neighbours' counts and shares take in part of that weight.", "The remaining notes are on the crystal's structure and ground state.", "r²SCAN puts the magnetic metals Cr, Fe and Co too low in energy beside many of their compounds, so one that has been made can seem unstable, most of all where that element is among its competing phases.", "r²SCAN can give a metal moments that are too large, or that the real one lacks, and can choose the wrong order."], "structure": {"cell": {"a": 3.878, "c": 6.86}, "sites": [["Fe", "2e", 0, 0.5, 0.5], ["Fe", "2f", 0, 0.5, 0], ["Fe", "2g", 0, 0, 0.2787], ["Zn", "2h", 0.5, 0.5, 0.2532], ["C", "1a", 0, 0, 0]], "relaxed_in": "r²SCAN", "starting_structure": "a calculated one, made by putting other elements into a structure from the Materials Project or the Crystallography Open Database and relaxing it with the learned potential PET-OMat"}, "values": {"filled_shells": {"Fe 3d": {"electrons_per_atom": 6.8, "centre_eV": -2.79, "lower_mark_eV": -5.1, "upper_mark_eV": -0.9}, "Zn 3d": {"electrons_per_atom": 9.9, "centre_eV": -7.54, "lower_mark_eV": -7.8, "upper_mark_eV": -7.0}, "C 2p": {"electrons_per_atom": 3.6, "centre_eV": -5.53, "lower_mark_eV": -7.7, "upper_mark_eV": -2.2}}, "states_at_the_fermi_level_per_eV_per_atom": 0.59, "mean_states_per_eV_per_atom_in_ranges_from_the_fermi_level": {"−1.5 to 0 eV": 0.69, "−0.3 to 0 eV": 0.54, "0 to 0.3 eV": 0.7, "0 to 1.5 eV": 0.69}, "shares_at_the_fermi_level_percent": {"Fe 3d": 79, "C 2p": 5, "Zn 3d": 1, "the rest": 15}, "states_at_the_fermi_level_per_eV_per_atom_of_its_element": {"Fe 3d": 0.7, "Zn 3d": 0.015, "C 2p": 0.29}}, "ground_state": {"method": "r²SCAN", "program": "our DFT code", "energy_above_hull_meV_per_atom": 87, "magnetic_order": "ferromagnetic"}, "notes_on_the_results": {"notes": ["Within 1.5 eV of the Fermi level the density of states, per eV and atom and averaged over about 0.1 eV, is highest (0.97) at −1.35 eV. Within 1.5 eV of the Fermi level it is lowest (0.48) at −0.50 eV."]}, "run_times": {"this_property": ["Our DFT code, r²SCAN single point with density of states (9 atoms, 405 k-points, 2,890-point k-mesh for the density of states, spin-polarised): 29 s on 16 vCPUs (AMD EPYC)."]}}